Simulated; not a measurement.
{"fragment": "AlCl3F", "formula": "AlCl3F", "face": "RhAl(110)", "about": "Part of a network of reactions for the thermal atomic layer deposition of RhAl on itself. The slab was cut from the crystal at rev-vdW-DF2's lattice (a = 2.990 Å), and is 6.4 Å thick, with its lowest 50% of atoms held and Al and Rh outermost. In rev-vdW-DF2 it had the lowest surface energy of 8 endings of 5 low-index faces that aren't polar, each in its smallest cell, at chemical potentials midway between those of the film's equilibria with its two neighbouring solids. In rev-vdW-DF2's tests of this slab with Cl, CO and an adatom, a finer k-mesh than the energies' moved an energy of adsorption by up to 0.04 eV (2.3%), a wider cell (where the site was the same) by 0.009 eV (0.5%), and more held layers by 0.06 eV (3.7%), where the percentages are of those energies' mean size.", "method": "Plane-wave PAW DFT. rev-vdW-DF2 made the structures and vibrations, from starts that learned potentials proposed, and r²SCAN+rVV10, optB88-vdW and RPBE are single points on those structures. optB88-vdW is close kin to rev-vdW-DF2, so their agreement shows little, and RPBE has no dispersion, so it binds large fragments too weakly. A star marks what is adsorbed. Each fragment is alone in its cell on a clean face, where a film that grows is crowded and rough. Energies are electronic, with no zero-point energy unless they say so. The slab is Al32Rh32, with its lowest 32 atoms held, in a cell of 1.01 nm² by 25 Å, with a dipole correction. Its k-mesh is 2×2 shifted for structures and 3×3 for energies, which are extrapolated from a Gaussian smearing of 0.2 eV. Each energy had a search for lower electronic states. rev-vdW-DF2's also tested for a magnet, and the other methods have spin only where it found one. Free molecules and solids were relaxed in rev-vdW-DF2 too, in cells and meshes of their own, and each method has one cutoff for them and the slab. Atoms count as bonded within 1.22 times the sum of their covalent radii plus 0.1 Å, and hollows of different stacking aren't told apart. Wavenumbers are with the slab held still, so by the reduced mass the stretch of a bond to one of its atoms is too low, by up to about half where that atom is much the lighter.", "search": "The learned potential PET-MAD relaxed 112 starts, which were made by docking it at random sites. It then tried 96 changes to the lowest. Another learned potential relaxed 144 more starts. DFT relaxed 5 of the proposed structures.", "known_errors": ["Against 9 binding energies of H, O and small molecules on Ru, Rh and Ir, derived from measurements, the mean absolute error was 0.33 eV (29% of the mean size) in rev-vdW-DF2, 0.49 (43%) in r²SCAN+rVV10, 0.33 (29%) in optB88-vdW and 0.29 (25%) in RPBE. In rev-vdW-DF2, all of them were too strong. RPBE's error is mostly that of NH₃ and two alkanes, which it binds too weakly or not at all. In rev-vdW-DF2, 7 differences between them of over 0.2 eV (0.61 on average) were 25% off, and 100% had the right sign. So rev-vdW-DF2 missed our pass mark (0.2 eV and 25%, with differences under 50% off and 85% right in sign). Trends between faces are barely tested. No measured case had a halogen, a precursor or a large ligand, or was on Mo or a compound.", "In all 26 whole reactions that were checked against tabulated enthalpies (of metal halides, carbonyls and RuO₄), all four methods put the way from the gaseous precursor to the film too far uphill, by a mean 1.6 to 1.9 eV a molecule (47% to 57% of the mean size). Their spread doesn't show this error, and how it's shared among the steps is unknown.", "A random 75 early fragments were searched again, about three times as hard and from another seed. In rev-vdW-DF2 that found a state over 0.1 eV lower (3% of a mean formation energy) in 6 of them, by at most 0.8 eV. The larger ones among them had had about 50 to 65 starts on PET-MAD, where later ones have 112."], "first_starts_that_became_something_else_on_PET-MAD": {"AlCl2F* + Cl*": 62, "AlClF* + 2 Cl*": 14}, "formation_energy_eV": {"reaction": "Al(solid) + 3 HCl(g) + HF(g) → AlCl3F* + 2 H2(g)", "rev-vdW-DF2": -6.26, "r²SCAN+rVV10": -6.79, "optB88-vdW": -6.7, "RPBE": -4.87, "range": "1.92 eV, 31% of their mean size (0.53 eV without RPBE)", "signs": "agree"}, "in_rev-vdW-DF2": {"bonded": "Cl to 1 Rh (×2); F to 1 Al", "bonds_to_the_slab_Å": {"Cl2–Rh(s)": [2.6], "Cl4–Rh(s)": [2.6], "F5–Al(s)": [1.95]}, "own_bonds_Å": {"Al1–Cl2": 2.18, "Al1–Cl3": 2.09, "Al1–Cl4": 2.18, "Al1–F5": 1.75}, "bader_charge_e": -0.76, "bader_charges_e": {"Al1": 2.44, "Cl2": -0.73, "Cl3": -0.79, "Cl4": -0.73, "F5": -0.95}, "work_function_eV": {"clean": 5.05, "with_it": 5.42}, "d_band_centre_of_the_bonded_atoms_when_clean_eV": -1.61, "largest_move_of_a_slab_atom_Å": 0.14, "wavenumbers_cm-1": "43 46 51 77 91 118 144 166 198 209 277 369 449 537 623", "poses_and_their_eV_above_it_on_the_structures_mesh": [["Cl to 1 Rh (×2); F to 1 Al", 0.0], ["Cl to 1 Rh (×2); Cl to 1 Al", 0.23], ["Cl to 1 Rh (×2); F to 1 Al", 0.24]], "structure_Å": "Al1 0.00 0.00 3.14; Cl2 0.14 2.07 2.48; Cl3 0.43 -0.30 5.16; Cl4 -1.90 -0.83 2.48; F5 1.14 -0.81 2.08; Rh(s) 0.19 1.72 -0.10; Rh(s) -1.56 -0.76 -0.10; Al(s) 1.08 -0.77 0.13"}, "doubts": ["Some of these results are doubtful; see the notes after them."], "notes_on_the_results": {"doubts": ["In DFT 1 of its 5 starts didn't stay whole, and the lowest of those became AlCl2F* + Cl*, so this minimum may be a high and short-lived one, whose energy is no guide to how strongly the face binds it."]}, "run_times": ["a search for a fragment's poses with the learned potential PET-MAD (69 atoms): 358 s on 16 vCPUs (AMD EPYC).", "relaxations with a learned potential, and not DFT (69 atoms): 29 s on one shared H100.", "rev-vdW-DF2 relaxation of a slab, 6 runs (64 to 69 atoms): 21 to 91 s each on 16 vCPUs (AMD EPYC, Intel Xeon).", "rev-vdW-DF2 single point on a slab, with a search for lower electronic states, 3 runs (64 to 69 atoms): 12 to 373 s each on 16 vCPUs (AMD EPYC, Intel Xeon).", "r²SCAN+rVV10 single point on a slab, with a search for lower electronic states, 2 runs (64 to 69 atoms): 72 to 128 s each on 16 vCPUs (AMD EPYC, Intel Xeon).", "optB88-vdW single point on a slab, with a search for lower electronic states, 2 runs (64 to 69 atoms): 21 to 35 s each on 16 vCPUs (AMD EPYC).", "RPBE single point on a slab, with a search for lower electronic states, 2 runs (64 to 69 atoms): 18 to 23 s each on 16 vCPUs (AMD EPYC).", "rev-vdW-DF2 force constants of an adsorbate by finite differences in the DFT code (69 atoms): 234 s on 16 vCPUs (AMD EPYC)."]}